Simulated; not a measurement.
{"formula": "SnTe", "space_group": "Pnma", "property": "Seebeck coefficient against doping and temperature", "of": {"carriers": "holes"}, "method": {"name": "Boltzmann equation at a constant relaxation time, on HSE06's bands with spin–orbit coupling, as our own script fitted them to its levels and r²SCAN's", "program": "The DFT code and BoltzTraP2 26.3.1", "known_error": "In our tests on 16 doped crystals with gaps under 1 eV in r²SCAN, it missed 66 measured coefficients by 20 μV/K in the median, and nine in ten by under 70. Our checks add no k-points between the lines that a note describes, so a value can occasionally be off by several times what they show, above all where many bands cross near an edge, as in a supercell."}, "notes": ["The undoped values hang on the gap, and the coefficient above all on the assumption that electrons and holes have the same relaxation time. At 300 K they hold only for a perfect crystal, since a real one's defects can outnumber so few carriers.", "Each mass is that of one parabolic band with as many holes and the same conductivity or Seebeck coefficient. Those are of the holes alone, and count the undoped crystal's own among them.", "The values without an axis are for grains of all orientations side by side.", "While one sign of carrier conducts, the coefficient depends on how the relaxation time changes with energy, and not on its length. The second set of values has scattering in proportion to the density of states, which in doped crystals missed measurements by more, nearly always falling short, and sometimes had the wrong sign.", "The highest power factor is sought among the dopings of 10¹⁷ to 10²¹ per cm³ that give the coefficient the carriers' own sign, and leave the Fermi level within 0.5 eV of the gap.", "Doping only moves the Fermi level in the static crystal's bands, which is crude at 10²¹ per cm³. Phonon drag and polarons are left out, and whether the crystal can be so doped or so heated isn't calculated."], "caution": "Some of these results are doubtful; see the notes after them.", "structure": {"cell": {"a": 12.256, "b": 4.429, "c": 4.748}, "sites": [["Sn", "4c", 0.12, 0.25, 0.0922], ["Te", "4c", 0.358, 0.25, 0.0112]], "relaxed_in": "r²SCAN+rVV10", "starting_structure": "a calculated one from the Open Quantum Materials Database"}, "values": {"net_doping_per_cm3": [1e+18, 1e+19, 1e+20, 1e+21], "seebeck_coefficient_microvolt_per_K": {"300 K": [386, 198, 67, 23], "600 K": [143, 280, 122, 43], "900 K": [-65, 165, 166, 71]}, "seebeck_coefficient_with_scattering_by_density_of_states_microvolt_per_K": {"300 K": [334, 149, 32, -60], "600 K": [null, 222, 70, -61], "900 K": [-39, 135, 100, -42]}, "seebeck_coefficient_by_axis_microvolt_per_K": {"a": {"300 K": [376, 190, 57, 45], "600 K": [-347, 213, 104, 79], "900 K": [-358, -240, 138, 108]}, "b": {"300 K": [391, 203, 73, 21], "600 K": [406, 298, 134, 45], "900 K": [293, 320, 182, 74]}, "c": {"300 K": [383, 194, 62, null], "600 K": [404, 279, 113, 25], "900 K": [272, 294, 152, 50]}}, "conductivity_over_relaxation_time_1e18_per_ohm_m_s": {"300 K": [0.12, 1.1, 9.9, 45], "600 K": [0.21, 1.1, 9.3, 43], "900 K": [1.1, 1.4, 8.3, 41]}, "conductivity_over_relaxation_time_by_axis_1e18_per_ohm_m_s": {"a": {"300 K": [0.043, 0.41, 3.2, 13], "600 K": [0.22, 0.37, 2.8, 13], "900 K": [1.8, 1.1, 2.5, 12]}, "b": {"300 K": [0.15, 1.5, 14, 88], "600 K": [0.22, 1.5, 14, 82], "900 K": [0.85, 1.7, 13, 76]}, "c": {"300 K": [0.15, 1.5, 12, null], "600 K": [0.2, 1.3, 11, 34], "900 K": [0.69, 1.3, 9.5, 34]}}, "undoped_seebeck_coefficient_microvolt_per_K": {"300 K": null, "600 K": -104, "900 K": -97}, "undoped_seebeck_coefficient_with_scattering_by_density_of_states_microvolt_per_K": {"300 K": null, "600 K": null, "900 K": -66}, "undoped_seebeck_coefficient_by_axis_microvolt_per_K": {"a": {"300 K": null, "600 K": -443, "900 K": -361}, "b": {"300 K": 532, "600 K": 345, "900 K": 279}, "c": {"300 K": 638, "600 K": 372, "900 K": 258}}, "undoped_conductivity_over_relaxation_time_1e18_per_ohm_m_s": {"300 K": null, "600 K": 0.2, "900 K": 1.1}, "undoped_conductivity_over_relaxation_time_by_axis_1e18_per_ohm_m_s": {"a": {"300 K": null, "600 K": 0.35, "900 K": 2.0}, "b": {"300 K": 0.0014, "600 K": 0.14, "900 K": 0.79}, "c": {"300 K": 0.0013, "600 K": 0.12, "900 K": 0.64}}, "undoped_carriers_of_each_sign_per_cm3": {"300 K": 7800000000000000.0, "600 K": 7.8e+17, "900 K": 4.8e+18}, "fermi_level_below_the_valence_band_top_eV": {"300 K": [-0.05, 0.02, 0.16, 0.5], "600 K": [-0.14, -0.03, 0.14, 0.47], "900 K": [-0.16, -0.1, 0.1, 0.44]}, "conductivity_mass_in_electron_masses": {"300 K": [0.24, 0.25, 0.29, 0.63], "600 K": [0.27, 0.27, 0.3, 0.65], "900 K": [0.31, 0.31, 0.34, 0.69]}, "seebeck_mass_in_electron_masses": {"300 K": [0.43, 0.44, 0.49, 0.76], "600 K": [0.46, 0.46, 0.5, 0.72], "900 K": [0.49, 0.5, 0.52, 0.81]}, "highest_power_factor_over_relaxation_time_1e10_W_per_m_K2_s": {"300 K": 5.0, "600 K": 14, "900 K": 24}, "doping_at_that_power_factor_per_cm3": {"300 K": 3e+19, "600 K": 9e+19, "900 K": 2e+20}, "seebeck_coefficient_at_that_power_factor_microvolt_per_K": {"300 K": 129, "600 K": 132, "900 K": 140}, "gap_of_these_bands_eV": 0.37}, "ground_state": {"method": "r²SCAN+rVV10", "program": "dft", "energy_above_hull_meV_per_atom": 13, "magnetic_order": "none"}, "notes_on_the_results": {"notes": ["The bands are r²SCAN's, corrected by a fit to HSE06's own levels at 38 k-points. Near the edges the fit misses a point that is left out of it by about 3 meV, on average.", "The bands have a gap of 0.37 eV, against a gap of 0.22 eV in r²SCAN with spin–orbit coupling.", "The sums count the calculated bands' states within 1.2 eV of the band edges, with BoltzTraP2's limit on the Fermi function's argument (fd._FD_XMAX) set to 60. For the second set, our script finds the mean squared velocity at each energy in bins of 0.005 meV, on up to eight randomly shifted k-meshes.", "BoltzTraP2 interpolated the bands from 2,506 k-points that symmetry leaves distinct, and misses further points near the edges by about 3 meV. The crystal's lattice planes lie up to 12.3 Å apart, so each k-point near a band edge was put on a line of 12 across the zone, at right angles to those planes. As a check, the sums were repeated with lines of half as many, and with a Fourier series that is smoother from one line to the next, each time with other random shifts. That changes the given tables of Seebeck coefficients and conductivities by 5% or less, with a coefficient's size taken as at least 86 μV/K and at most 500. Any that it changes by over 5%, or doesn't give, is null, as is an axis's coefficient wherever its conductivity is. So is any mass or power factor that rests on one, or itself changes by over 10%, or whose best doping isn't settled.", "The undoped crystal's own electrons and holes change the coefficient by 10 μV/K or more up to 10¹⁸ per cm³ at 600 K and up to 10¹⁹ at 900 K, and the second set's often at heavier doping and lower temperature too. Those values, of which some even have their sign reversed, hang on the gap, and on giving electrons and holes the same relaxation time.", "The remaining notes are on the crystal's structure and ground state.", "The crystal lies 13 meV per atom above another structure of this formula, a measured one (COD 4031692) in space group Fm-3m.", "In r²SCAN+rVV10, a gap as narrow as this crystal's is often half the real one, or less."]}, "run_times": {"this_property": ["r²SCAN single point, 2 runs (8 atoms): 8 s (40 k-points) and 15 s (168 k-points) on 4 vCPUs (AMD EPYC).", "r²SCAN single point with band energies (8 atoms, 100 k-points, bands at 121 k-points): 8 s on 16 vCPUs (AMD EPYC).", "r²SCAN single point with band energies, 3 runs (8 atoms, 100 k-points): from 12 s (bands at 26 k-points) to 14 s (bands at 10 k-points) on 4 vCPUs, summing to 38 s.", "r²SCAN+SOC single point with band energies, 28 runs (8 atoms, 72 k-points): from 9 s (bands at 4 k-points) to 1.7 min (bands at 116 k-points) on 16 vCPUs, summing to 18 min.", "Gaussian-process model of a hybrid's correction to the bands, 3 runs: 2 s each on 4 vCPUs (AMD EPYC), summing to 6 s.", "HSE06+SOC single point with band energies, 2 runs (8 atoms, 18 k-points, light settings): 1.8 min (bands at 12 k-points) and 2.5 min (bands at 18 k-points) on 16 vCPUs (AMD EPYC).", "BoltzTraP2, band interpolation and Boltzmann transport, 3 runs (8 atoms, 9 bands): from 67 s to 95 s (both of those: 2,506 irreducible k-points) on 4 vCPUs (AMD EPYC), summing to 4.3 min.", "Together these used 6.4 vCPU-hours."]}}